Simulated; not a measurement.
{"formula": "Ag8Au2Sn", "space_group": "C2/m", "property": "Bader charges", "method": {"name": "r²SCAN, with Bader's analysis of the density", "program": "our DFT code", "known_error": "In our tests on over 100 crystals, our DFT code's and VASP's mean charges of an element differed by 0.01 e in the median, and by about 0.3 e at most, in perchlorates, where our DFT code's match a calculation with all the electrons."}, "notes": ["Sites are numbered by element in the order of the structure's list, and are given only where an element's atoms differ by 0.05 e or more.", "A Bader charge is not an oxidation state: in a salt it's usually smaller, and in an alloy it also counts how the atoms share the space.", "Our own script averages the atoms' charges, and gives any maximum of the density on a bond between two like atoms of a non-metal or metalloid to those atoms.", "Electrons between the atoms, as in an electride, count as an atom's unless the density has a maximum there.", "The values leave out spin–orbit coupling."], "values": {"mean_charges_e": {"Ag": 0.04, "Au": -0.32, "Sn": 0.31}, "charges_of_unlike_sites_e": {"Ag1": 0.06, "Ag2": 0.07, "Ag3": 0.04, "Ag4": -0.01}, "mean_basin_volumes_Å3": {"Ag": 17.1, "Au": 19.8, "Sn": 20.1}}, "structure": {"cell": {"a": 14.898, "b": 4.17, "c": 6.572, "beta": 105.68}, "sites": [["Ag", "4i", 0.0921, 0, 0.4583], ["Ag", "4i", 0.1833, 0, 0.9105], ["Ag", "4i", 0.3602, 0, 0.8127], ["Ag", "4i", 0.4533, 0, 0.277], ["Au", "4i", 0.2739, 0, 0.3632], ["Sn", "2a", 0, 0, 0]], "relaxed_in": "r²SCAN", "starting_structure": "a calculated one from the Alexandria database"}, "ground_state": {"method": "r²SCAN", "program": "our DFT code", "energy_above_hull_meV_per_atom": 28, "magnetic_order": "none"}, "run_times": {"this_property": ["Our DFT code, r²SCAN single point with Bader charges (11 atoms, 450 k-points): 19 s on 16 vCPUs (AMD EPYC)."]}}